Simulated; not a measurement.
{"material": "amorphous Cu₇₂Nb₂₈", "family": "amorphous metals", "design": {"base": "Cu", "second": "Nb", "second_percent": 28, "third": null, "third_percent": 0, "fourth": null, "fourth_percent": 0}, "nominal_atomic_percent": {"Cu": 72.0, "Nb": 28.0}, "method": "One cell of this glass, which learned potentials quenched from the melt and DFT then relaxed. One cell's values scatter about the glass's. So fast a quench leaves more disorder than a real glass has, and the composition may really crystallise or unmix. VASP then calculated the cells in r²SCAN at one k-point, without spin. A cell counts as relaxed if no force is over 0.15 eV/Å. For the moduli, our DFT code relaxed the atoms of this cell further, to a tolerance of 0.01 eV/Å, in r²SCAN at one k-point, at VASP's volume and with spin treated as in VASP. No atom moved by more than 0.04 Å. Our DFT code then relaxed the atoms again under each of six strains, at ±1%. A cell gives no moduli if an atom then moves by over 0.15 Å. One k-point is coarse for a metal, so a finer mesh could move the moduli either way. The moduli are Voigt's averages, an upper bound. Neighbours are counted within the mean of their solid-angle shells, and their means are over the atoms. The mean bond length averages each kind of bond's median. The formation energy is from the elements' crystals and molecules, whose runs had their own cutoff and k-meshes, with no correction.", "check_against_measurements": {"summary": "Against measurements on amorphous metals, this method's mean error, and its root-mean-square error in a change, were: density 3% high and 9% (31 cases); Young's modulus 9% low and 17% (58 cases, and 2 with no value). Over amorphous materials of all sorts, they were 1% high and 2% for 50 bond lengths, and 1% high and 13% for 53 coordination numbers. No formation energy or thermal conductivity was compared. Magnetisations were compared almost only for alloys rich in Fe, Co and Ni. The spins start parallel, so a dilute alloy can keep a moment here and really be no ferromagnet, as Co₄₅Y₅₅ did, with 0.12 T. Moduli for which DFT relaxed the atoms under strain, as here, weren't compared with measurements. In those that were, a learned potential proposed how the atoms shift, which relaxes them less fully, and so gives stiffer values. So this record's method is probably further below measured moduli, on average, than that comparison shows.", "properties": {"density": {"bar": "missed, with an error in a change of 9%, against a bar of 5.5% and 80% for predicting no change", "least_change_taken_as_resolved": "10%"}, "Young's modulus": {"bar": "unchecked", "least_change_taken_as_resolved": "22%"}}}, "caution": "Some of these results are doubtful; see the notes after them.", "atoms_in_the_cell": {"Cu": 72, "Nb": 28}, "density_g_per_cm3": 8.776, "youngs_modulus_gpa": 93.191, "mean_coordination": 12.4, "mean_bond_length_angstrom": 2.672, "formation_energy_ev_per_atom": 0.13, "bulk_modulus_gpa": 162.149, "shear_modulus_gpa": 33.182, "failures": [], "structure_from_the_learned_potential": {"cubic_cell_side_angstrom": 11.043, "positions_angstrom": {"Cu": [[9.295, 0.795, 1.127], [10.368, 3.078, 6.242], [0.435, 4.333, 4.586], [3.873, 3.505, 11.026], [10.783, 10.138, 4.463], [5.092, 5.536, 10.158], [7.642, 2.41, 2.026], [3.442, 1.305, 7.179], [7.27, 7.757, 5.261], [4.235, 5.492, 1.573], [4.314, 9.724, 9.474], [4.066, 7.522, 10.965], [5.912, 0.422, 6.003], [1.531, 0.367, 6.033], [3.25, 5.654, 8.071], [2.554, 8.119, 4.795], [8.724, 9.037, 8.71], [2.497, 8.07, 9.26], [2.367, 5.543, 5.443], [8.973, 0.073, 9.916], [6.725, 10.362, 9.715], [4.305, 4.83, 3.966], [1.986, 2.868, 5.855], [5.63, 2.57, 6.987], [0.689, 1.677, 4.12], [2.39, 3.538, 3.531], [0.258, 8.832, 9.449], [0.646, 8.497, 2.815], [7.944, 1.666, 5.558], [6.378, 3.88, 0.493], [9.293, 8.946, 6.381], [0.862, 6.24, 9.245], [5.324, 0.571, 8.346], [9.231, 9.955, 2.579], [8.113, 9.154, 0.256], [4.053, 4.084, 6.23], [3.319, 3.342, 8.515], [2.774, 5.561, 10.42], [6.46, 4.59, 2.796], [1.958, 10.461, 8.602], [2.203, 6.227, 3.186], [0.767, 9.228, 6.485], [10.542, 9.428, 0.584], [9.284, 7.603, 1.684], [1.188, 4.612, 7.322], [5.811, 1.512, 10.954], [6.543, 0.675, 3.552], [4.722, 7.488, 8.557], [5.621, 3.277, 9.287], [10.081, 0.708, 6.002], [7.09, 0.061, 1.233], [5.662, 5.236, 7.811], [10.558, 10.611, 8.046], [8.054, 6.311, 3.367], [0.313, 0.09, 2.18], [9.586, 1.836, 8.263], [7.313, 1.689, 9.011], [10.643, 5.107, 0.224], [7.819, 6.76, 7.564], [6.099, 2.862, 4.571], [5.627, 9.175, 0.434], [9.476, 8.105, 4.114], [6.796, 7.774, 9.651], [5.575, 6.831, 3.529], [8.08, 0.04, 7.411], [7.952, 10.225, 4.911], [9.309, 1.109, 3.603], [0.44, 7.132, 5.079], [1.897, 7.281, 7.092], [10.477, 7.305, 7.624], [8.556, 4.795, 1.416], [1.837, 4.596, 1.444]], "Nb": [[8.795, 3.777, 4.02], [3.691, 8.206, 2.359], [3.843, 1.401, 4.499], [6.693, 6.682, 1.022], [4.829, 2.644, 2.236], [1.044, 1.914, 8.086], [10.643, 5.834, 2.783], [2.308, 1.722, 1.651], [7.638, 5.187, 9.704], [9.44, 5.723, 5.754], [10.007, 4.643, 8.547], [2.318, 9.804, 0.44], [1.232, 7.238, 0.656], [6.945, 8.848, 2.744], [4.501, 10.959, 1.945], [5.069, 9.49, 4.539], [1.224, 3.391, 10.28], [4.568, 7.03, 6.026], [9.45, 7.112, 10.202], [0.394, 0.774, 10.581], [3.312, 1.1, 10.112], [7.934, 3.674, 7.254], [6.597, 5.237, 5.408], [6.375, 9.112, 7.252], [9.081, 2.898, 10.619], [10.749, 2.902, 1.93], [3.649, 9.693, 6.75], [2.315, 10.433, 3.647]]}}, "structure_relaxed_by_dft": {"cubic_cell_side_angstrom": 11.074, "positions_angstrom": {"Cu": [[9.326, 0.79, 1.106], [10.371, 3.117, 6.226], [0.475, 4.355, 4.628], [3.849, 3.52, 0.005], [10.775, 10.196, 4.45], [5.103, 5.54, 10.23], [7.68, 2.408, 2.002], [3.485, 1.256, 7.179], [7.266, 7.792, 5.263], [4.27, 5.534, 1.592], [4.329, 9.765, 9.529], [4.104, 7.574, 10.999], [5.9, 0.417, 6.001], [1.518, 0.298, 6.092], [3.276, 5.676, 8.152], [2.622, 8.082, 4.797], [8.746, 9.04, 8.732], [2.518, 8.1, 9.277], [2.474, 5.533, 5.454], [9.015, 0.089, 9.891], [6.766, 10.412, 9.764], [4.332, 4.744, 3.962], [2.016, 2.842, 5.882], [5.741, 2.562, 7.037], [0.686, 1.642, 4.149], [2.371, 3.493, 3.527], [0.251, 8.856, 9.485], [0.661, 8.53, 2.863], [7.957, 1.734, 5.635], [6.398, 3.838, 0.479], [9.247, 8.984, 6.391], [0.859, 6.277, 9.261], [5.36, 0.575, 8.387], [9.192, 9.976, 2.58], [8.16, 9.197, 0.248], [4.122, 4.03, 6.229], [3.299, 3.328, 8.466], [2.764, 5.621, 10.494], [6.493, 4.605, 2.783], [1.954, 10.463, 8.591], [2.234, 6.241, 3.203], [0.747, 9.169, 6.409], [10.569, 9.443, 0.604], [9.304, 7.621, 1.706], [1.236, 4.617, 7.334], [5.796, 1.463, 10.962], [6.515, 0.709, 3.569], [4.794, 7.47, 8.626], [5.555, 3.263, 9.337], [10.1, 0.736, 5.992], [7.099, 0.062, 1.284], [5.651, 5.185, 7.87], [10.587, 10.623, 8.014], [8.06, 6.352, 3.383], [0.312, 0.066, 2.178], [9.577, 1.843, 8.19], [7.343, 1.783, 9.049], [10.731, 5.096, 0.233], [7.753, 6.786, 7.579], [6.083, 2.873, 4.608], [5.642, 9.251, 0.447], [9.529, 8.115, 4.149], [6.84, 7.829, 9.714], [5.485, 6.83, 3.559], [8.059, 0.05, 7.449], [7.946, 10.296, 4.891], [9.294, 1.133, 3.6], [0.499, 7.049, 5.033], [1.882, 7.243, 7.098], [10.464, 7.349, 7.652], [8.592, 4.816, 1.38], [1.874, 4.604, 1.468]], "Nb": [[8.794, 3.817, 4.0], [3.657, 8.278, 2.313], [3.831, 1.388, 4.475], [6.706, 6.714, 1.023], [4.823, 2.65, 2.242], [1.032, 1.918, 8.091], [10.687, 5.8, 2.762], [2.259, 1.727, 1.596], [7.642, 5.214, 9.752], [9.455, 5.775, 5.75], [10.07, 4.605, 8.576], [2.225, 9.874, 0.402], [1.215, 7.282, 0.715], [6.895, 8.813, 2.727], [4.459, 11.046, 1.915], [5.058, 9.529, 4.517], [1.262, 3.424, 10.251], [4.649, 7.059, 6.122], [9.481, 7.067, 10.242], [0.372, 0.779, 10.582], [3.277, 1.11, 10.131], [8.0, 3.829, 7.266], [6.611, 5.246, 5.439], [6.345, 9.183, 7.309], [9.24, 2.882, 10.585], [10.791, 2.944, 1.98], [3.69, 9.63, 6.773], [2.34, 10.454, 3.678]]}}, "notes_on_the_results": {"known_limit": "A later test found that the cells of amorphous Cu₇₂Nb₂₈ have partly unmixed. On average, Cu is 86% of the atoms in a cell's richer half and 56% in the other, where a random mix would give about 80% and 64%. The means over the cells may therefore depend on their size, and needn't be a uniform film's."}, "run_times": ["tight r²SCAN relaxation in our DFT code, 6 runs (100 atoms): 35 to 88 s each on 16 vCPUs (AMD EPYC, Intel Xeon).", "r²SCAN relaxations in our DFT code at a strain of each sign, 27 runs (100 atoms): 57 to 244 s each on 16 vCPUs (AMD EPYC, Intel Xeon)."]}